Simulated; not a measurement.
{"formula": "Ca3SnCl8", "space_group": "R-3m", "property": "effective masses", "method": {"name": "r²SCAN+rVV10 without spin–orbit coupling or phonons, as the bare bands' conductivity masses, averaged over each edge's carriers at 300 K", "program": "The DFT code and BoltzTraP2 26.3.1", "known_error": "In our tests against HSE06 with spin–orbit coupling, r²SCAN's mean masses were 8% off for the electrons of 12 semiconductors and 13% off for the holes of nine, which were mostly too light."}, "notes": ["A carrier's mass is the harmonic mean over directions.", "The distance to the next band is the least at one k-point, among the states within 0.1 eV of the edge.", "Spin–orbit coupling on its heavy atoms can change the masses markedly.", "Coordinates of k are in the reciprocal axes of the conventional cell.", "The remaining notes are on the crystal's structure and ground state.", "The gap of a halide in r²SCAN+rVV10 is typically 25 to 35% too narrow, by our tests."], "caution": "Some of these results are doubtful; see the notes after them.", "structure": {"cell": {"a": 8.319, "c": 16.659}, "sites": [["Ca", "9d", 0.5, 0, 0.5], ["Sn", "3b", 0, 0, 0.5], ["Cl", "6c", 0, 0, 0.2492], ["Cl", "18h", 0.1615, 0.8385, 0.0835]], "relaxed_in": "r²SCAN+rVV10", "starting_structure": "a calculated one from the Alexandria database"}, "values": {"electron_mass_mₑ": 1.6, "electron_masses_by_direction_mₑ": {"in the ab plane": 1.1, "along c": 32}, "electron_density_of_states_mass_mₑ": 3.2, "effective_density_of_conduction_states_at_300_K_per_cm3": 1.4e+20, "conduction_bottom_at": "near k = (0, 0, 0.57)", "distance_to_the_next_conduction_band_eV": 0.55, "hole_mass_mₑ": 2.1, "hole_masses_by_direction_mₑ": {"in the ab plane": 1.7, "along c": 3.6}, "hole_density_of_states_mass_mₑ": 7.6, "effective_density_of_valence_states_at_300_K_per_cm3": 5.3e+20, "valence_top_at": "zone-boundary point k = (0, 0.5, 1)", "distance_to_the_next_valence_band_eV": 1.43}, "ground_state": {"method": "r²SCAN+rVV10", "program": "dft", "energy_above_hull_meV_per_atom": 41, "magnetic_order": "none"}, "notes_on_the_results": {"notes": ["With spin–orbit coupling the conduction bottom is at Γ, so the electrons' masses may differ from these."]}, "run_times": {"this_property": ["r²SCAN+rVV10 single point with band energies, 2 runs (12 atoms, 3×3×3 k-mesh): 8 s (bands at 1 k-point) and 25 s (bands at 26 k-points) on 4 vCPUs (Intel Xeon).", "r²SCAN+rVV10 single point with band energies, 4 runs (12 atoms, 3×3×3 k-mesh): from 7 s (bands at 174 k-points) to 14 s (bands at 320 k-points) on 16 vCPUs (Intel Xeon), summing to 47 s.", "BoltzTraP2, band interpolation and Boltzmann transport (12 atoms, 2 bands, 418 irreducible k-points): 3 s on 4 vCPUs (Intel Xeon).", "Together these used 15 vCPU-minutes."]}}